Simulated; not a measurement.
{"formula": "Ba3V2N4", "space_group": "Imma", "property": "band gap", "method": {"name": "HSE06, without phonons or spin–orbit coupling", "program": "dft", "known_error": "In our tests HSE06 closed several narrow gaps, of up to 0.3 eV, and an optical one of 0.75 eV. A zero can also be false where the real crystal has a lower symmetry."}, "notes": ["The calculation keeps the crystal's symmetry, so it could miss a gap that needs orbitals or charges to order, or atoms to pair."], "caution": "The crystal's structure or ground state is in some doubt; see the notes after the results.", "structure": {"cell": {"a": 5.85, "b": 16.234, "c": 7.792}, "sites": [["Ba", "4e", 0, 0.25, 0.0748], ["Ba", "8h", 0, 0.1115, 0.5687], ["V", "8h", 0, 0.0406, 0.1418], ["N", "8g", 0.25, 0.0839, 0.25], ["N", "8h", 0, 0.0748, 0.9154]], "relaxed_in": "r²SCAN", "starting_structure": "a calculated one from the Alexandria database"}, "values": {"band_gap_eV": 0.0}, "ground_state": {"method": "r²SCAN", "program": "dft", "energy_above_hull_meV_per_atom": 94, "band_gap_eV": 0.0, "magnetic_order": "none"}, "notes_on_the_results": {"notes": ["The remaining notes are on the crystal's structure and ground state.", "Learned potentials relaxed some other structures of this formula and put them higher, and DFT didn't calculate them, so one may still be lower."]}, "run_times": {"this_property": ["HSE06 single point with band energies (18 atoms, 48 k-points, bands at 7 k-points): 56 s on 16 vCPUs (Intel Xeon).", "HSE06 single point (18 atoms, 48 k-points): 20 s on 16 vCPUs (AMD EPYC).", "Together these used 20 vCPU-minutes."]}}